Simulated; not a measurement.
{"formula": "NiAu3", "space_group": "I4/mmm", "property": "plasma frequency and Fermi velocity", "method": {"name": "r²SCAN", "program": "The DFT code and BoltzTraP2 26.3.1", "known_error": "In our tests on 28 metals, its plasma frequencies missed the measured ones by 13% in the median and were mostly too high, most of all in the magnets Fe and FeSn, at 1.7 and 2.6 times the measured."}, "notes": ["BoltzTraP2 interpolated the bands from 666 irreducible k-points. The sums over the Fermi surface are at 300 K, without spin–orbit coupling, averaged over magnetic domains. The plasma frequency is Drude's, unscreened. All electrons are taken to have one mean free path λ, which isn't calculated. Correlations that make electrons heavier are left out.", "These are the figures of the magnetic order that is given, and can change much with that order."], "caution": "The crystal's structure or ground state is in some doubt; see the notes after the results.", "structure": {"cell": {"a": 4.009, "c": 7.885}, "sites": [["Ni", "2a", 0, 0, 0], ["Au", "2b", 0, 0, 0.5], ["Au", "4d", 0, 0.5, 0.25]], "relaxed_in": "r²SCAN", "starting_structure": "a calculated one from the Open Quantum Materials Database"}, "values": {"plasma_frequency_eV": 4.82, "rms_fermi_velocity_1e5_m_per_s": 4.9, "resistivity_times_mean_free_path_1e-16_ohm_m2": 11.3, "lowest_plasma_frequency_eV": 4.58, "highest_plasma_frequency_eV": 4.94, "resistivity_times_mean_free_path_along_best_axis_1e-16_ohm_m2": 11.1, "resistivity_times_mean_free_path_along_worst_axis_1e-16_ohm_m2": 11.8}, "ground_state": {"method": "r²SCAN", "program": "dft", "energy_above_hull_meV_per_atom": 99, "magnetic_order": "antiferromagnetic"}, "notes_on_the_results": {"notes": ["The plasma frequency is 4.94 eV in the ab plane and 4.58 along c, with a root mean square of 4.82. On their own k-mesh, these sums have 0.59 states per eV and atom at the Fermi level.", "The resistivity times λ is 11.1 × 10⁻¹⁶ Ω m² in the ab plane and 11.8 along c, with a harmonic mean of 11.3.", "The remaining notes are on the crystal's structure and ground state.", "Another structure of this formula, one from Alexandria in space group P4/mmm, lies 45 meV per atom below the crystal.", "Only some starts reach its moments, and DFT often gives such a metal moments that the real one lacks, so this one's may not be real."]}, "run_times": {"this_property": ["r²SCAN single point with band energies, 6 runs (8 atoms, 1,728 k-points, spin-polarised): from 48 s (bands at 333 k-points) to 1.8 min (bands at 320 k-points) on 16 vCPUs (Intel Xeon), summing to 6.6 min.", "BoltzTraP2, band interpolation and Boltzmann transport, 3 runs (8 atoms, 18 bands): from 21 s (108 irreducible k-points) to 34 s (666 irreducible k-points) on 4 vCPUs (Intel Xeon), summing to 81 s.", "Together these used 1.9 vCPU-hours."]}}